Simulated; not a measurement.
{"material": "amorphous SiO₂/largely crystalline HfO₂ with an oxide layer of 50% Dy and 50% Po", "family": "dipole layers between amorphous silica and largely crystalline hafnia", "design": {"dopant": "Dy", "codopant": "Po", "share": 50}, "added_cations_1e14_per_cm2": {"Dy": 3.63, "Po": 3.63}, "method": "Learned potentials made this structure. NEP89 quenched the two films, and PET-MAD relaxed them, and then, with every mass set to 25 u, melted the middle of the stack at 5000 K, held it at 3200 K for 4.5 ps, cooled it to 1400 K in 9 ps and then to 100 K, and relaxed it. r²SCAN in our DFT code at 500 eV (PAW, Γ point, dipole correction) then relaxed it for up to 12 steps, towards 0.12 eV/Å. Atoms tagged 0 stayed where the potentials put them, and those tagged 2 moved as one body. The undoped stacks' and crystalline oxides' values were calculated beforehand in our DFT code, with the same PAW files. A threshold shift is the vacuum step of a blank, which is the same stack with a layer of HfO₂, less this stack's. The learned potential is poor for open 4f shells, so it melted Y in place of Dy, and only the DFT relaxation tells the two apart. There Dy is trivalent, with its 4f electrons held in the core, so their levels are left out of the gap.", "check_against_measurements": "This method missed its check: for six elements, differences between mean shifts were 0.32 V off, where 0.25 was allowed and predicting no change gives 0.44. That supports a large change's direction, and not its size. The other quantities are unchecked. Measured with Dy alone, in other stacks: about −0.25 V from a 1 nm cap, of which an unknown share reached the interface (Van Elshocht et al., Journal of Vacuum Science and Technology B 27, 209, 2009). No measured shift was compared for Po.", "limits": "There is no silicon channel, gate metal or fixed charge, and the layer was put at the interface by hand. The potentials have no explicit long-range electrostatics. PET-MAD's energies favour large dipoles more than r²SCAN's do, so it probably exaggerates differences between layers. The slab's free faces can set its gap. The melt's height is fixed by an assumed volume for each oxide, which the added thickness mostly repeats.", "note": "This is one small glass. Its step scatters from glass to glass by 0.6 to 1.2 V, depending on the layer, so only the mean of many is a prediction. A state's shares are as our DFT code divides it among the atoms, and another division would give other shares.", "caution": "Some of these results are doubtful; see the notes after them.", "zero_of_the_shifts": "The blank only adds HfO₂ to HfO₂, which should shift nothing, yet its vacuum step lies 0.26 ± 0.05 V from that of the stack with no layer, for an unknown cause. So the zero of these shifts is unsure by about that much, and those from the blank were mostly more negative than the measured ones.", "threshold_shift_of_all_cells_V": {"mean": -0.681, "standard_error": 0.073, "cells": 126, "mean_from_the_stack_with_no_layer": -0.402}, "r2SCAN": {"vacuum_step_hafnia_less_silica_eV": -1.097, "slab_gap_eV": 3.16, "highest_filled_state_shares": {"Si": 0.01, "O": 0.88, "Hf": 0.02, "Dy": 0.02, "Po": 0.07}, "lowest_empty_state_shares": {"Si": 0.04, "O": 0.47, "Hf": 0.01, "Dy": 0.02, "Po": 0.46}, "threshold_shift_V": -0.143, "largest_force_left_eV_per_angstrom": 0.275, "dopants": {"Dy": {"effective_coordination_number": 5.74, "oxygen_bond_angstrom": 2.278, "share_of_its_oxygens_on_Si": 0.38, "share_of_its_oxygens_on_Hf": 0.62}, "Po": {"effective_coordination_number": 4.03, "oxygen_bond_angstrom": 2.123, "share_of_its_oxygens_on_Si": 0.39, "share_of_its_oxygens_on_Hf": 0.61}}, "Si_O_Si_bridges": 42, "oxygens_on_one_Si": 12, "O_O_bonds": 0}, "structure_from_the_learned_potentials": {"cell_angstrom": [10.5, 10.5, 29.0], "elements": "Si Si O O O O Si Si O Si Si Si O O Si O O O O O Si Si Si O Si Si O O Si Si O Si O O O O O Si Si O O O O O O O O O O O Si O Si O O O Si O O O Si O O O O O O O O Si Si O O O O O Hf Hf Hf O O O Hf O O O O O Hf O Hf O Hf O O O O Hf O O Hf O Hf Hf Hf O O Hf Hf O Hf O O O O O Hf O O O O O Hf Hf Hf O Hf O Hf O O O O O O Hf O O O O O Hf O Hf Dy O O Po Po Po O O O O O Dy Dy Dy O O O O Po O O O", "tags": "1110111010001000001010101001111100010000111001100100101001011110011001011121111112121222212121211222122211121122221211122121211222111122222211211111111111111111111111", "positions_angstrom": [[6.003, 9.918, 14.478], [7.934, 1.21, 9.002], [2.431, 5.816, 9.388], [2.651, 1.291, 7.014], [3.972, 8.808, 10.886], [0.7, 0.753, 18.47], [4.832, 8.326, 12.17], [8.625, 1.405, 5.904], [5.913, 4.233, 18.477], [2.862, 2.906, 6.944], [1.826, 6.92, 8.297], [10.411, 3.842, 5.855], [6.069, 6.022, 16.599], [6.499, 3.457, 7.178], [7.624, 4.631, 7.222], [4.256, 3.054, 6.023], [7.015, 5.874, 6.398], [8.949, 10.359, 5.482], [8.379, 6.648, 12.15], [7.37, 8.236, 5.356], [1.829, 0.602, 12.057], [3.783, 0.12, 7.051], [3.511, 4.585, 9.577], [3.461, 9.398, 6.02], [7.939, 8.088, 11.512], [7.291, 8.768, 8.562], [8.755, 1.414, 7.548], [7.192, 0.052, 13.66], [2.258, 5.911, 15.143], [6.763, 4.117, 9.78], [2.01, 4.223, 13.112], [4.804, 5.47, 13.228], [2.096, 7.242, 5.151], [6.136, 8.044, 7.672], [7.091, 1.838, 5.418], [4.597, 3.976, 12.665], [9.135, 4.276, 6.767], [0.604, 6.722, 5.638], [6.324, 7.329, 6.209], [3.176, 3.6, 8.403], [0.424, 1.453, 12.018], [1.801, 9.894, 13.098], [6.998, 2.498, 9.496], [7.843, 4.937, 8.785], [9.776, 2.42, 5.272], [7.822, 8.026, 9.897], [1.767, 8.312, 9.192], [1.421, 3.504, 6.438], [3.222, 7.095, 7.474], [7.261, 4.402, 11.302], [3.409, 7.758, 5.996], [8.639, 8.682, 7.603], [7.716, 5.226, 12.618], [4.869, 7.239, 5.487], [6.42, 8.407, 11.907], [10.0, 7.893, 5.373], [8.78, 8.806, 5.955], [2.155, 0.1, 10.541], [7.026, 10.352, 8.81], [9.07, 9.162, 12.104], [3.099, 3.39, 12.318], [6.4, 5.574, 13.559], [2.971, 3.677, 10.768], [5.224, 0.85, 6.827], [3.758, 9.966, 8.512], [2.901, 1.772, 12.596], [4.402, 6.759, 12.346], [0.204, 5.249, 5.018], [0.657, 6.54, 7.256], [2.901, 9.385, 9.777], [5.748, 2.313, 6.306], [8.928, 0.904, 10.235], [3.629, 2.768, 15.304], [3.348, 0.8, 17.854], [7.72, 2.532, 23.977], [8.682, 2.573, 20.02], [7.226, 6.06, 18.683], [4.525, 4.157, 19.909], [4.619, 7.946, 19.896], [3.92, 5.558, 14.608], [0.747, 2.566, 20.281], [2.47, 6.036, 23.97], [9.816, 7.759, 19.79], [10.162, 2.534, 23.92], [0.805, 7.686, 18.371], [7.722, 6.03, 23.972], [2.463, 9.535, 23.974], [10.116, 7.787, 21.963], [8.866, 7.783, 23.55], [0.733, 9.476, 20.285], [6.28, 9.531, 22.449], [10.347, 0.764, 14.458], [8.867, 0.78, 23.552], [0.806, 4.303, 18.375], [7.393, 4.278, 22.16], [8.764, 9.571, 19.696], [8.472, 4.398, 18.145], [3.614, 0.782, 23.55], [4.866, 0.781, 21.965], [7.395, 0.779, 22.164], [1.948, 2.533, 18.545], [4.866, 7.78, 21.963], [3.614, 7.784, 23.547], [3.616, 4.283, 23.551], [9.771, 0.783, 19.891], [3.458, 2.365, 19.987], [1.862, 7.327, 14.568], [1.03, 6.036, 22.444], [10.192, 0.826, 16.498], [3.319, 4.06, 18.192], [6.28, 6.03, 22.448], [7.394, 7.783, 22.162], [4.866, 4.282, 21.967], [10.117, 0.782, 21.964], [8.712, 1.15, 17.928], [10.163, 6.035, 23.917], [2.044, 6.0, 18.551], [9.56, 2.817, 15.791], [9.297, 9.579, 16.249], [2.144, 7.787, 22.155], [2.145, 0.786, 22.158], [3.414, 9.671, 19.94], [6.279, 2.528, 22.45], [7.241, 2.547, 18.536], [1.027, 9.536, 22.444], [6.0, 6.176, 20.285], [4.775, 0.725, 19.787], [10.158, 9.536, 23.919], [1.031, 2.535, 22.446], [2.469, 2.535, 23.975], [8.7, 5.977, 20.147], [0.75, 6.004, 20.304], [3.5, 6.015, 19.925], [6.861, 3.206, 16.307], [4.905, 9.531, 23.917], [8.867, 4.28, 23.547], [4.911, 2.531, 23.923], [4.912, 6.035, 23.923], [7.715, 9.532, 23.982], [2.145, 4.285, 22.16], [2.961, 6.015, 16.659], [9.89, 4.31, 19.848], [10.117, 4.281, 21.961], [1.899, 9.464, 18.515], [0.891, 3.007, 14.432], [6.499, 8.773, 15.612], [4.78, 9.174, 13.587], [3.233, 0.844, 15.716], [8.953, 0.755, 12.36], [8.419, 4.406, 15.799], [6.143, 0.861, 18.314], [3.336, 7.941, 18.188], [8.675, 4.329, 13.578], [1.43, 9.798, 16.473], [8.49, 7.503, 18.177], [7.649, 9.537, 17.669], [4.749, 4.17, 16.446], [0.52, 9.002, 14.596], [1.467, 2.086, 16.468], [5.882, 7.954, 18.215], [1.027, 4.922, 15.404], [5.913, 9.515, 20.365], [4.826, 7.634, 16.428], [5.192, 4.684, 9.652], [6.004, 2.516, 20.31], [5.288, 0.486, 15.482]]}, "structure_after_r2SCAN": {"cell_angstrom": [10.5, 10.5, 29.0], "elements": "Si Si O O O O Si Si O Si Si Si O O Si O O O O O Si Si Si O Si Si O O Si Si O Si O O O O O Si Si O O O O O O O O O O O Si O Si O O O Si O O O Si O O O O O O O O Si Si O O O O O Hf Hf Hf O O O Hf O O O O O Hf O Hf O Hf O O O O Hf O O Hf O Hf Hf Hf O O Hf Hf O Hf O O O O O Hf O O O O O Hf Hf Hf O Hf O Hf O O O O O O Hf O O O O O Hf O Hf Dy O O Po Po Po O O O O O Dy Dy Dy O O O O Po O O O", "tags": "1110111010001000001010101001111100010000111001100100101001011110011001011121111112121222212121211222122211121122221211122121211222111122222211211111111111111111111111", "positions_angstrom": [[5.634, 9.76, 14.367], [7.946, 1.197, 8.993], [2.421, 5.836, 9.392], [2.651, 1.291, 7.014], [3.772, 8.736, 10.796], [0.103, 0.85, 18.224], [4.658, 8.206, 12.015], [8.625, 1.405, 5.904], [5.324, 4.309, 18.334], [2.862, 2.906, 6.944], [1.826, 6.92, 8.297], [10.411, 3.842, 5.855], [5.616, 6.062, 16.462], [6.499, 3.457, 7.178], [7.624, 4.631, 7.222], [4.256, 3.054, 6.023], [7.015, 5.874, 6.398], [8.949, 10.359, 5.482], [8.214, 6.673, 12.194], [7.37, 8.236, 5.356], [1.548, 0.66, 11.983], [3.783, 0.12, 7.051], [3.492, 4.596, 9.577], [3.461, 9.398, 6.02], [7.789, 8.098, 11.527], [7.291, 8.768, 8.562], [8.755, 1.414, 7.548], [6.686, 0.176, 13.614], [1.894, 5.988, 14.92], [6.734, 4.103, 9.737], [1.819, 4.051, 13.118], [4.664, 5.403, 13.165], [2.096, 7.242, 5.151], [6.136, 8.044, 7.672], [7.091, 1.838, 5.418], [4.445, 3.865, 12.756], [9.135, 4.276, 6.767], [0.604, 6.722, 5.638], [6.324, 7.329, 6.209], [3.176, 3.6, 8.403], [0.181, 1.599, 12.036], [1.394, 10.025, 13.104], [7.001, 2.487, 9.482], [7.843, 4.937, 8.785], [9.776, 2.42, 5.272], [7.819, 8.041, 9.912], [1.67, 8.342, 9.101], [1.421, 3.504, 6.438], [3.222, 7.095, 7.474], [7.175, 4.396, 11.268], [3.409, 7.758, 5.996], [8.639, 8.682, 7.603], [7.608, 5.203, 12.583], [4.869, 7.239, 5.487], [6.242, 8.415, 11.797], [10.0, 7.893, 5.373], [8.78, 8.806, 5.955], [1.923, 0.067, 10.498], [7.026, 10.352, 8.81], [8.811, 9.204, 12.252], [2.96, 3.3, 12.319], [6.267, 5.468, 13.55], [2.915, 3.754, 10.793], [5.224, 0.85, 6.827], [3.758, 9.966, 8.512], [2.784, 1.679, 12.435], [4.37, 6.594, 12.112], [0.204, 5.249, 5.018], [0.657, 6.54, 7.256], [2.766, 9.419, 9.71], [5.748, 2.313, 6.306], [8.916, 0.858, 10.222], [3.59, 2.581, 15.292], [2.731, 0.83, 17.702], [7.02, 2.612, 23.764], [8.038, 2.658, 19.805], [6.59, 6.175, 18.505], [3.876, 4.23, 19.713], [3.971, 8.029, 19.671], [3.63, 5.665, 14.426], [0.094, 2.646, 20.045], [1.77, 6.117, 23.758], [9.196, 7.837, 19.569], [9.462, 2.615, 23.707], [0.201, 7.753, 18.141], [7.022, 6.111, 23.759], [1.764, 9.616, 23.762], [9.416, 7.868, 21.75], [8.167, 7.864, 23.337], [0.071, 9.567, 20.045], [5.58, 9.612, 22.237], [9.701, 0.809, 14.232], [8.168, 0.861, 23.339], [0.196, 4.378, 18.139], [6.693, 4.359, 21.948], [8.12, 9.652, 19.472], [7.889, 4.52, 17.919], [2.914, 0.863, 23.337], [4.166, 0.862, 21.752], [6.695, 0.86, 21.951], [1.338, 2.608, 18.318], [4.167, 7.861, 21.75], [2.914, 7.865, 23.334], [2.916, 4.364, 23.339], [9.148, 0.856, 19.661], [2.783, 2.45, 19.787], [1.506, 7.399, 14.318], [0.331, 6.117, 22.231], [9.631, 0.898, 16.301], [2.707, 4.122, 17.978], [5.58, 6.111, 22.236], [6.694, 7.863, 21.949], [4.166, 4.362, 21.754], [9.418, 0.863, 21.751], [8.11, 1.2, 17.724], [9.463, 6.116, 23.704], [1.437, 6.08, 18.284], [9.056, 2.907, 15.786], [8.778, 9.651, 16.078], [1.444, 7.867, 21.943], [1.445, 0.866, 21.946], [2.741, 9.733, 19.781], [5.579, 2.609, 22.237], [6.594, 2.575, 18.362], [0.328, 9.617, 22.232], [5.326, 6.276, 20.076], [4.104, 0.787, 19.591], [9.458, 9.617, 23.707], [0.331, 2.615, 22.234], [1.769, 2.616, 23.763], [8.051, 6.049, 19.95], [0.104, 6.079, 20.064], [2.84, 6.089, 19.683], [6.308, 3.217, 16.189], [4.205, 9.612, 23.705], [8.167, 4.36, 23.335], [4.211, 2.612, 23.711], [4.213, 6.116, 23.71], [7.016, 9.612, 23.77], [1.445, 4.365, 21.948], [2.551, 6.086, 16.45], [9.277, 4.396, 19.64], [9.417, 4.361, 21.749], [1.308, 9.525, 18.299], [0.147, 3.212, 14.118], [6.245, 8.515, 15.318], [4.461, 8.992, 13.43], [2.725, 0.839, 15.56], [8.627, 0.816, 12.353], [7.828, 4.43, 15.783], [5.527, 0.916, 18.151], [2.749, 8.058, 17.946], [8.614, 4.308, 13.475], [0.888, 9.879, 16.234], [7.902, 7.581, 17.971], [7.065, 9.615, 17.447], [4.193, 4.286, 16.334], [0.04, 8.992, 14.411], [0.988, 2.136, 16.105], [5.312, 8.043, 18.02], [0.635, 5.035, 15.166], [5.242, 9.591, 20.151], [4.427, 7.716, 16.179], [5.17, 4.675, 9.626], [5.322, 2.578, 20.109], [4.701, -0.152, 15.624]]}, "notes_on_the_results": {"known_limit": "Where our DFT code holds a lanthanide's 4f shell in the core, it uses pslibrary's PAW files with an added f projector. That projector was set by agreement with VASP, so a repeat in VASP isn't wholly independent. "}, "run_times": ["melt and quench of 2 cells with the learned potential PET-MAD, 64 runs (166 atoms): 2,064 to 7,037 s each on 4 vCPUs (AMD EPYC, Intel Xeon).", "r²SCAN relaxation in our DFT code, 128 runs (166 atoms): 518 to 2,985 s each on 16 vCPUs (AMD EPYC, Intel Xeon).", "HSE06 single point in our DFT code, 4 runs (166 atoms): 875 to 1,582 s each on 16 vCPUs (AMD EPYC, Intel Xeon)."]}